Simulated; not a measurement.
{"material": "Im-3m W(110) on P6₄22 TaSi₂(10-10)", "family": "joints between two conductors", "design": {"substrate": "TaSi2", "film": "W", "fit": 1}, "method": "One abrupt interface between two stoichiometric slabs in vacuum, at 0 K, with the film strained to the substrate. Indices are on the axes of each space group's standard setting. Each crystal was relaxed beforehand in r²SCAN+rVV10 in VASP. The learned potential PET-MAD ranked its faces and endings, and with D3 chose the arrangement, and but for magnetic metals and some other magnets set the film's thinning and inner displacements and each slab's far face, which DFT holds as they are. r²SCAN+rVV10 in our DFT code (PAW, 480 eV, dipole correction) relaxed up to 6 Å on each side of the interface, and the same atoms of each slab alone, for up to three pairs of endings. The values are those of the pair with the highest work of separation less the cost of its two cuts, which is the potential's less what the bare slabs gain in DFT.", "check_against_measurements": {"summary": "The works were compared with published values for 30 pairs. The 6 pairs of solid elements, whose values rest on estimated surface energies, were 0.27 J/m² off (root mean square), but the 24 of a metal on a carbide, nitride or boride, mostly measured as liquid drops and then raised by 28% (the median by which the solid metals' calculated surface energies exceed their liquids' measured surface tensions), were 1.3 J/m² too high on average, and their differences hardly beat predicting none (1.15 against 1.26 J/m²). The work functions of 41 faces, nearly all of elements, were 0.31 eV off, and 0.11 eV too low on average. Works between other compounds, and the distance, are unchecked. About a fifth of the library was added after this comparison: most of its magnets, ordered alloys and semimetals, every crystal of over 24 atoms, and those with Pr, Nd or a noble gas.", "properties": {"work of separation": {"bar": "missed, with an error in a change of 1.18 J/m², against a bar of 0.45 and 1.44 for predicting no change", "least_change_taken_as_resolved": "1.45 J/m²"}, "contact potential": {"bar": "missed, with an error in a change of 0.41 eV, against a bar of 0.30 and 0.82 for predicting no change", "least_change_taken_as_resolved": "0.45 eV"}}}, "warnings": ["Nothing tests how far the two crystals would react in time, or whether this interface could be grown. Other faces, endings or oxygen contents can give very different values."], "substrate": {"formula": "TaSi2", "space_group": "P6_422", "lattice_lengths_A": [4.767, 4.767, 6.553], "face": "(10-10)", "cells_in_the_ending": 1, "outer_planes_before_relaxing": "Si₂, Si at 0.7 Å, Ta₂ at 1.4 Å, Si at 2.2 Å", "on_the_relaxed_bare_face": "each element's outermost atom lies at a depth of 0.0 Å for Si and 1.2 Å for Ta", "bare_work_function_eV": 4.5}, "film": {"formula": "W", "space_group": "Im-3m", "lattice_lengths_A": [3.159, 3.159, 3.159], "face": "(110)", "cells_in_the_ending": 1, "outer_planes_before_relaxing": "W, W at 2.2 Å", "note": "The lattice lengths are the unstrained crystal's, and the bare levels the strained film's.", "bare_work_function_eV": 4.99}, "fit": "9 cells of W(110) on 2 of TaSi₂(10-10), with [1-1-1] along [1-21-3], in 62.5 Å² and 108 atoms; the film is strained by +0.6% and −2.2% in the plane and +0.8% along its normal", "values": {"work_of_separation_J_per_m2": 4.37, "shortest_distance_across_A": 2.38, "contact_potential_eV": 0.49}, "standard_errors": {"work_of_separation_J_per_m2": 0.05, "contact_potential_eV": 0.33, "shortest_distance_across_A": 0.05}, "definitions": {"work_of_separation_J_per_m2": "The energy to part the interface into two relaxed slabs, with the film still strained.", "shortest_distance_across_A": "The shortest distance between an atom of the substrate and one of the film.", "contact_potential_eV": "The film's work function less the substrate's, on the bare faces that join.", "standard_errors": "Rough allowances for tied endings, a field in a slab, charge in r²SCAN's bands or a semimetal's gap on the k-mesh. They aren't statistical, and leave out the method's own error."}, "search": ["the learned potential PET-MAD, with D3's dispersion, relaxed 32 placings of 2 pairs of endings, and has a work of separation of 4.47 J/m² for this one", "TaSi₂ ends, before relaxing and in one cell of its face, in Si₂, Si at 0.7 Å, Ta₂ at 1.4 Å, Si at 2.2 Å"], "other_endings": ["in the same DFT with TaSi₂ ending in Ta, Si₂ at 0.7 Å, Si at 1.3 Å, Ta₂ at 2.1 Å, which ranks 0.10 J/m² behind: contact potential +1.15 eV and work of separation 4.28 J/m², with a bare work function of 3.84 eV for TaSi₂ and W–Si nearest across (its joined cell's furthest atom, of Si, moved 1.12 Å)", "another pair of endings ties with the first, in this ranking or in the potential's alone, so its values could have come first"], "bonding": "shortest distance across 2.38 Å (W–Si, the film's atom first); contacts within 1.17 times their covalent radii and 0.7 Å of both atoms' shortest: W–Si 28.8 per nm² at 2.38–2.82 Å, W–Ta 3.2 per nm² at 3.25 Å", "structure": {"cell_A": [[4.767, 6.553, 0.0], [-4.767, 6.553, 0.0], [0.0, 0.0, 38.4]], "symbols": "Ta Si Si Si Ta Ta Si Si Si Ta Si Si Si Ta Ta Si Si Si Ta Si Si Si Ta Ta Si Si Si Ta Si Si Si Ta Ta Si Si Si Ta Si Si Si Ta Ta Si Si Si Ta Si Si Si Ta Ta Si Si Si W W W W W W W W W W W W W W W W W W W W W W W W W W W W W W W W W W W W W W W W W W W W W W W W W W W W W W", "substrate_atoms": 54, "positions_from_the_learned_potential_A": [[2.38, 4.37, 7.1], [-1.28, 6.61, 7.41], [1.29, 2.12, 7.41], [0.0, 10.92, 8.05], [-3.57, 6.54, 8.86], [-1.2, 8.75, 8.87], [2.38, 4.37, 9.69], [1.23, 2.19, 10.24], [-1.23, 6.55, 10.23], [-0.0, 4.37, 10.94], [-3.52, 6.56, 11.57], [-1.25, 8.73, 11.57], [2.38, 4.37, 12.21], [-1.19, 6.55, 12.97], [1.19, 2.18, 12.97], [0.0, 4.37, 13.74], [-1.15, 8.75, 14.34], [-3.62, 6.54, 14.34], [2.38, 4.37, 15.06], [-1.1, 6.6, 15.63], [1.1, 2.14, 15.63], [0.0, 10.92, 16.38], [-3.48, 6.5, 17.06], [-1.29, 8.79, 17.05], [2.22, 4.34, 18.06], [0.84, 2.17, 18.19], [-0.83, 6.58, 18.19], [-2.38, 4.37, 7.1], [3.48, 6.61, 7.41], [1.29, 8.68, 7.41], [0.0, 4.37, 8.05], [1.2, 6.54, 8.86], [-1.2, 2.2, 8.87], [-2.38, 4.37, 9.69], [1.23, 8.74, 10.24], [3.54, 6.55, 10.23], [-0.0, 10.92, 10.94], [1.25, 6.56, 11.57], [-1.25, 2.18, 11.57], [-2.38, 4.37, 12.21], [3.58, 6.55, 12.97], [1.19, 8.74, 12.97], [-0.0, 10.92, 13.75], [-1.15, 2.2, 14.33], [1.15, 6.54, 14.33], [-2.38, 4.37, 15.05], [3.69, 6.56, 15.62], [1.08, 8.73, 15.62], [-0.0, 4.37, 16.29], [1.32, 6.54, 17.01], [-1.32, 2.2, 17.02], [-2.21, 4.4, 18.06], [1.07, 9.08, 18.16], [3.69, 6.21, 18.16], [0.26, 6.92, 31.3], [0.79, 5.47, 29.13], [0.26, 6.93, 26.89], [0.79, 5.47, 24.63], [0.27, 6.9, 22.36], [0.78, 5.48, 20.06], [1.85, 9.11, 31.3], [2.38, 7.65, 29.13], [1.85, 9.11, 26.89], [2.38, 7.65, 24.63], [1.86, 9.09, 22.37], [2.38, 7.65, 20.01], [-0.8, 9.84, 31.3], [-0.27, 8.38, 29.13], [-0.8, 9.84, 26.89], [-0.26, 8.38, 24.64], [-0.78, 9.82, 22.44], [-0.3, 8.35, 20.15], [-1.33, 4.74, 31.3], [-0.8, 3.28, 29.13], [-1.33, 4.74, 26.89], [-0.8, 3.28, 24.63], [-1.32, 4.72, 22.39], [-0.79, 3.27, 20.06], [-3.98, 5.47, 31.3], [1.32, 10.56, 29.13], [-3.98, 5.47, 26.89], [1.32, 10.56, 24.64], [-3.99, 5.48, 22.43], [1.28, 10.54, 20.26], [2.91, 6.2, 31.3], [3.44, 4.74, 29.13], [2.91, 6.2, 26.89], [3.44, 4.74, 24.64], [2.91, 6.22, 22.37], [-1.28, 11.31, 20.26], [-2.39, 7.65, 31.3], [-1.86, 6.2, 29.13], [-2.39, 7.65, 26.89], [-1.85, 6.19, 24.64], [-2.39, 7.65, 22.42], [-1.95, 6.13, 20.24], [-0.27, 1.83, 31.3], [0.26, 0.37, 29.13], [-0.27, 1.83, 26.89], [0.26, 0.38, 24.64], [-0.27, 1.85, 22.36], [-4.47, 6.96, 20.14], [1.32, 4.01, 31.3], [1.85, 2.56, 29.13], [1.32, 4.01, 26.89], [1.85, 2.56, 24.64], [1.32, 4.03, 22.39], [-2.82, 9.18, 20.25]], "relaxed_positions_A": [[2.38, 4.37, 7.1], [-1.28, 6.61, 7.41], [1.29, 2.12, 7.41], [0.0, 10.92, 8.05], [-3.57, 6.54, 8.86], [-1.2, 8.75, 8.87], [2.38, 4.37, 9.69], [1.23, 2.19, 10.24], [-1.23, 6.55, 10.23], [-0.0, 4.37, 10.94], [-3.52, 6.56, 11.57], [-1.25, 8.73, 11.57], [2.38, 4.37, 12.21], [-1.19, 6.55, 12.97], [1.19, 2.18, 12.97], [-0.0, 4.37, 13.74], [-1.14, 8.74, 14.38], [-3.62, 6.55, 14.38], [2.39, 4.36, 15.06], [-1.11, 6.56, 15.69], [1.1, 2.17, 15.69], [-0.0, 10.92, 16.38], [-3.5, 6.51, 17.1], [-1.27, 8.78, 17.1], [2.21, 4.32, 18.11], [0.82, 2.13, 18.27], [-0.82, 6.61, 18.27], [-2.38, 4.37, 7.1], [3.48, 6.61, 7.41], [1.29, 8.68, 7.41], [0.0, 4.37, 8.05], [1.2, 6.54, 8.86], [-1.2, 2.2, 8.87], [-2.38, 4.37, 9.69], [1.23, 8.74, 10.24], [3.54, 6.55, 10.23], [-0.0, 10.92, 10.94], [1.25, 6.56, 11.57], [-1.25, 2.18, 11.57], [-2.38, 4.37, 12.21], [3.58, 6.55, 12.97], [1.19, 8.74, 12.97], [-0.0, 10.92, 13.75], [-1.16, 2.19, 14.36], [1.16, 6.54, 14.36], [-2.39, 4.38, 15.06], [3.67, 6.53, 15.68], [1.09, 8.76, 15.68], [-0.0, 4.37, 16.31], [1.33, 6.54, 17.08], [-1.33, 2.2, 17.08], [-2.21, 4.42, 18.11], [1.09, 9.04, 18.26], [3.67, 6.25, 18.26], [0.26, 6.92, 31.39], [0.79, 5.46, 29.22], [0.26, 6.92, 26.98], [0.79, 5.47, 24.72], [0.27, 6.9, 22.45], [0.78, 5.49, 20.11], [1.85, 9.1, 31.39], [2.38, 7.65, 29.22], [1.85, 9.1, 26.98], [2.38, 7.65, 24.72], [1.86, 9.09, 22.45], [2.38, 7.65, 20.13], [-0.8, 9.83, 31.39], [-0.26, 8.37, 29.22], [-0.8, 9.83, 26.98], [-0.26, 8.37, 24.73], [-0.78, 9.82, 22.52], [-0.32, 8.38, 20.25], [-1.33, 4.73, 31.39], [-0.79, 3.28, 29.22], [-1.33, 4.74, 26.98], [-0.8, 3.28, 24.72], [-1.32, 4.73, 22.47], [-0.79, 3.25, 20.11], [-3.97, 5.46, 31.39], [1.32, 10.56, 29.22], [-3.97, 5.46, 26.98], [1.33, 10.56, 24.73], [-3.99, 5.47, 22.52], [1.29, 10.56, 20.33], [2.91, 6.19, 31.39], [3.44, 4.73, 29.22], [2.91, 6.19, 26.98], [3.44, 4.74, 24.73], [2.91, 6.2, 22.45], [-1.29, 11.29, 20.34], [-2.39, 7.65, 31.39], [-1.85, 6.19, 29.22], [-2.38, 7.65, 26.98], [-1.85, 6.19, 24.73], [-2.38, 7.65, 22.5], [-1.93, 6.14, 20.33], [-0.27, 1.82, 31.39], [0.26, 0.37, 29.22], [-0.27, 1.82, 26.98], [0.26, 0.37, 24.73], [-0.27, 1.84, 22.45], [-4.45, 6.91, 20.25], [1.32, 4.01, 31.39], [1.85, 2.55, 29.22], [1.32, 4.01, 26.98], [1.85, 2.55, 24.73], [1.31, 4.02, 22.47], [-2.84, 9.16, 20.33]], "largest_force_eV_per_A": 0.036}, "run_times": ["structure search with the learned potential PET-MAD and D3 (108 atoms): 115 s on 16 vCPUs (Intel Xeon).", "r²SCAN+rVV10 relaxation of a slab in our DFT code, 5 runs (54 to 108 atoms): 50 to 197 s each on 16 vCPUs (Intel Xeon).", "r²SCAN+rVV10 single point of a slab in our DFT code, 5 runs (54 to 108 atoms): 40 to 269 s each on 16 vCPUs (Intel Xeon)."]}